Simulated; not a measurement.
{"formula": "NiMnIn2O6", "space_group": "P2_1/c", "property": "a calculation that gave no result", "of": {"calculation": "magnetocrystalline anisotropy", "settings": {"functional": "r2SCAN", "self-consistent": false}}, "method": {"name": "magnetocrystalline anisotropy, for the crystal as relaxed in r²SCAN+U (U = 2.4 eV on Ni and 1.7 eV on Mn)", "program": "dft"}, "notes": ["The remaining notes are on the crystal's structure and ground state.", "In our tests on oxides, the gap in r²SCAN with a U missed measured ones by 0.5 eV on average, and was about as often too wide as too narrow.", "r²SCAN+U can choose the wrong magnetic order, or give one to a crystal that really has none."], "structure": {"cell": {"a": 5.14, "b": 5.351, "c": 9.138, "beta": 124.03}, "sites": [["Ni", "2a", 0, 0, 0], ["Mn", "2d", 0.5, 0, 0.5], ["In", "4e", 0.2247, 0.0631, 0.7473], ["O", "4e", 0.1406, 0.1895, 0.4376], ["O", "4e", 0.245, 0.7062, 0.4281], ["O", "4e", 0.3882, 0.0577, 0.2621]], "relaxed_in": "r²SCAN+U (U = 2.4 eV on Ni and 1.7 eV on Mn)", "starting_structure": "a calculated one from the Materials Project"}, "ground_state": {"method": "r²SCAN+U", "program": "dft", "energy_above_hull_meV_per_atom": 43, "magnetic_order": "ferromagnetic"}, "notes_on_the_results": {"notes": ["The anisotropy is not settled, since the spins' response to spin–orbit coupling comes out unstable. An unstable response may be the method's fault, or the calculated collinear order may be no minimum."]}, "run_times": {"this_calculation": ["r²SCAN single point with force-theorem magnetic anisotropy, stopped by an error, 3 runs (20 atoms, 54 k-points, spin-polarised): 38 to 87 s each on 16 vCPUs (Intel Xeon), summing to 3.0 min."]}}